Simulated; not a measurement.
{"fragment": "CH3Cl", "formula": "CH3Cl", "face": "δ-Ni₂Si(100)", "about": "Part of a network of reactions for the thermal atomic layer deposition of Ni2Si on itself. The slab was cut from the crystal at rev-vdW-DF2's lattice (a = 5.016, b = 3.715, c = 7.040 Å), and is 6.9 Å thick, with its lowest 44% of atoms held and Ni outermost. In rev-vdW-DF2 it had the lowest surface energy, by only 1 to 3%, of 57 endings of 9 low-index faces that aren't polar, each in its smallest cell, at chemical potentials midway between those of the film's equilibria with its two neighbouring solids. In rev-vdW-DF2's tests of this slab with Cl, CO and an adatom, a finer k-mesh than the energies' moved an energy of adsorption by up to 0.007 eV (0.5%), a wider cell (where the site was the same) by 0.009 eV (0.7%), and more held layers by 0.07 eV (5.0%), where the percentages are of those energies' mean size. The film is taken to be this form of the crystal, though it may grow in another, or be amorphous.", "method": "Plane-wave PAW DFT. rev-vdW-DF2 made the structures and vibrations, from starts that learned potentials proposed, and r²SCAN+rVV10, optB88-vdW and RPBE are single points on those structures. optB88-vdW is close kin to rev-vdW-DF2, so their agreement shows little, and RPBE has no dispersion, so it binds large fragments too weakly. A star marks what is adsorbed. Each fragment is alone in its cell on a clean face, where a film that grows is crowded and rough. Energies are electronic, with no zero-point energy unless they say so. The slab is Ni48Si24, with its lowest 32 atoms held, in a cell of 1.05 nm² by 25 Å, with a dipole correction. Its k-mesh is 2×2 shifted for structures and 3×3 for energies, which are extrapolated from a Gaussian smearing of 0.2 eV. Each energy had a search for lower electronic states. rev-vdW-DF2's also tested for a magnet, and the other methods have spin only where it found one. Free molecules and solids were relaxed in rev-vdW-DF2 too, in cells and meshes of their own, and each method has one cutoff for them and the slab. Atoms count as bonded within 1.22 times the sum of their covalent radii plus 0.1 Å, and hollows of different stacking aren't told apart. Wavenumbers are with the slab held still, so by the reduced mass the stretch of a bond to one of its atoms is too low, by up to about half where that atom is much the lighter.", "search": "The learned potential PET-MAD relaxed 40 starts, which were made by docking it at random sites. It then tried 16 changes to the lowest. Another learned potential relaxed 96 more starts. DFT relaxed 5 of the proposed structures.", "known_errors": ["Against 9 binding energies of H, O and small molecules on Ru, Rh and Ir, derived from measurements, the mean absolute error was 0.33 eV (29% of the mean size) in rev-vdW-DF2, 0.49 (43%) in r²SCAN+rVV10, 0.33 (29%) in optB88-vdW and 0.29 (25%) in RPBE. In rev-vdW-DF2, all of them were too strong. RPBE's error is mostly that of NH₃ and two alkanes, which it binds too weakly or not at all. In rev-vdW-DF2, 7 differences between them of over 0.2 eV (0.61 on average) were 25% off, and 100% had the right sign. So rev-vdW-DF2 missed our pass mark (0.2 eV and 25%, with differences under 50% off and 85% right in sign). Trends between faces are barely tested. No measured case had a halogen, a precursor or a large ligand, or was on Mo or a compound.", "A random 75 early fragments were searched again, about three times as hard and from another seed. In rev-vdW-DF2 that found a state over 0.1 eV lower (3% of a mean formation energy) in 6 of them, by at most 0.8 eV. The larger ones among them had had about 50 to 65 starts on PET-MAD, where later ones have 112."], "adsorption_energy_eV": {"reaction": "CH3Cl(g) → CH3Cl*", "rev-vdW-DF2": -0.78, "r²SCAN+rVV10": -0.9, "optB88-vdW": -0.8, "RPBE": -0.24, "range": "0.66 eV, 97% of their mean size (0.12 eV without RPBE)", "signs": "agree"}, "formation_energy_eV": {"reaction": "CH4(g) + HCl(g) → CH3Cl* + H2(g)", "rev-vdW-DF2": 0.07, "r²SCAN+rVV10": 0.04, "optB88-vdW": 0.03, "RPBE": 0.7, "range": "0.67 eV, 319% of their mean size (0.04 eV without RPBE)", "signs": "too near zero to tell"}, "desorption": {"about": "Whole, by detailed balance with an ideal gas, assuming that every collision sticks with no barrier, on 15 sites a nm². It may react sooner. The adsorbate's atoms vibrate harmonically on a rigid slab, with imaginary modes and those under 50 cm⁻¹ raised to that, which understates the entropy of what is loosely bound.", "°C": [200, 300, 400], "rev-vdW-DF2_zero_point_change_on_adsorbing_eV": 0.03, "free_energy_of_adsorption_at_10_Pa_eV": {"rev-vdW-DF2": [0.32, 0.54, 0.75], "r²SCAN+rVV10": [0.2, 0.41, 0.62], "optB88-vdW": [0.3, 0.52, 0.73], "RPBE": [0.86, 1.08, 1.29]}, "log10_rate_constant_per_s": {"rev-vdW-DF2": [7.5, 8.7, 9.6], "r²SCAN+rVV10": [6.1, 7.6, 8.6], "optB88-vdW": [7.3, 8.6, 9.4], "RPBE": [13.2, 13.5, 13.6], "range": [7.1, 5.9, 5.0], "range_without_RPBE": [1.4, 1.1, 1.0]}}, "in_rev-vdW-DF2": {"bonded": "Cl to 1 Ni", "bonds_to_the_slab_Å": {"Cl5–Ni(s)": [2.27]}, "own_bonds_Å": {"C1–H2": 1.09, "C1–H3": 1.1, "C1–H4": 1.09, "C1–Cl5": 1.81}, "bader_charge_e": 0.04, "bader_charges_e": {"C1": 0.1, "H2": 0.06, "H3": 0.06, "H4": 0.07, "Cl5": -0.25}, "work_function_eV": {"clean": 4.95, "with_it": 4.29}, "d_band_centre_of_the_bonded_atoms_when_clean_eV": -1.33, "largest_move_of_a_slab_atom_Å": 0.08, "wavenumbers_cm-1": "25 51 55 136 143 191 645 988 992 1315 1404 1413 2959 3059 3086", "structure_Å": "C1 0.00 0.00 2.79; H2 0.08 -0.06 3.88; H3 0.84 -0.49 2.28; H4 -0.96 -0.39 2.42; Cl5 0.08 1.76 2.35; Ni(s) 0.12 1.87 0.08"}, "run_times": ["a search for a fragment's poses with the learned potential PET-MAD (77 atoms): 196 s on 16 vCPUs (AMD EPYC).", "relaxations with a learned potential, and not DFT (77 atoms): 14 s on one shared H100.", "rev-vdW-DF2 relaxation of a slab, 6 runs (72 to 77 atoms): 23 to 183 s each on 16 vCPUs (AMD EPYC).", "rev-vdW-DF2 single point on a slab, with a search for lower electronic states, 3 runs (72 to 77 atoms): 17 to 218 s each on 16 vCPUs (AMD EPYC).", "r²SCAN+rVV10 single point on a slab, with a search for lower electronic states, 2 runs (72 to 77 atoms): 100 to 104 s each on 16 vCPUs (AMD EPYC).", "optB88-vdW single point on a slab, with a search for lower electronic states, 2 runs (72 to 77 atoms): 37 to 46 s each on 16 vCPUs (AMD EPYC).", "RPBE single point on a slab, with a search for lower electronic states, 2 runs (72 to 77 atoms): 30 to 45 s each on 16 vCPUs (AMD EPYC).", "rev-vdW-DF2 force constants of an adsorbate by finite differences in the DFT code (77 atoms): 414 s on 16 vCPUs (AMD EPYC)."]}